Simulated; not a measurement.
{"formula": "Sc4Se5S", "space_group": "C2/m", "property": "Seebeck coefficient against doping and temperature", "of": {"carriers": "electrons"}, "method": {"name": "Boltzmann equation at a constant relaxation time, on HSE06's bands with spin–orbit coupling, as our own script fitted them to its levels and r²SCAN's", "program": "The DFT code and BoltzTraP2 26.3.1", "known_error": "In our tests on five undoped semimetals at 300 K, it had the wrong sign in two, and missed the measured coefficients by 8 to 79 μV/K, while it gave another, Fe₂VAl, a false gap of about 1 eV. In later tests with the DFT code on ScAs and WSi₂, whose bands overlap by over 1 eV, it had the right signs, and missed their small coefficients by up to 7 μV/K. In our tests on 16 doped crystals with gaps under 1 eV in r²SCAN, it missed 66 measured coefficients by 20 μV/K in the median, and nine in ten by under 70."}, "notes": ["BoltzTraP2 interpolated the bands from 347 k-points that symmetry leaves distinct, and misses further points near the edges by about 1 meV.", "Each mass is that of one parabolic band with as many electrons and the same conductivity or Seebeck coefficient. Those are of the electrons alone, and count the undoped crystal's own among them.", "While one sign of carrier conducts, the coefficient depends on how the relaxation time changes with energy, and not on its length. The second set of values has scattering in proportion to the density of states, which in doped crystals missed measurements by more, nearly always falling short, and sometimes had the wrong sign.", "The highest power factor is sought among the dopings of 10¹⁷ to 10²¹ per cm³ that give the coefficient the carriers' own sign, and leave the Fermi level within 0.5 eV of the gap.", "Doping only moves the Fermi level in the static crystal's bands, which is crude at 10²¹ per cm³. Phonon drag and polarons are left out, and whether the crystal can be so doped or so heated isn't calculated."], "caution": "Some of these results are doubtful; see the notes after them.", "values": {"net_doping_per_cm3": [1e+18, 1e+19, 1e+20, 1e+21], "seebeck_coefficient_microvolt_per_K": {"300 K": [-482, -284, -94, null], "600 K": [-252, -334, -148, null], "900 K": [-112, -221, -180, null]}, "seebeck_coefficient_with_scattering_by_density_of_states_microvolt_per_K": {"300 K": [-472, -275, -89, null], "600 K": [-264, -326, -140, null], "900 K": [-196, -258, -170, null]}, "seebeck_coefficient_by_axis_microvolt_per_K": {"best conducting": {"300 K": [-482, -284, -94, null], "600 K": [-317, -338, -148, null], "900 K": [-160, -248, -181, null]}, "second": {"300 K": [-482, -284, -94, null], "600 K": [-346, -337, -148, null], "900 K": [-216, -277, -181, null]}, "third": {"300 K": [-334, -200, -21, null], "600 K": [574, 663, 49, null], "900 K": [435, 485, 595, null]}}, "conductivity_over_relaxation_time_1e18_per_ohm_m_s": {"300 K": [0.066, 0.66, 6.4, null], "600 K": [0.15, 0.65, 6.2, null], "900 K": [0.79, 1.0, 6.0, null]}, "conductivity_over_relaxation_time_by_axis_1e18_per_ohm_m_s": {"best conducting": {"300 K": [0.1, 0.99, 9.6, null], "600 K": [0.2, 0.97, 9.3, null], "900 K": [1.1, 1.5, 9.0, null]}, "second": {"300 K": [0.099, 0.98, 9.5, null], "600 K": [0.2, 0.96, 9.2, null], "900 K": [1.0, 1.5, 8.9, null]}, "third": {"300 K": [0.00011, 0.00091, 0.0036, null], "600 K": [0.038, 0.0069, 0.0031, null], "900 K": [0.29, 0.17, 0.019, null]}}, "undoped_seebeck_coefficient_microvolt_per_K": {"300 K": -138, "600 K": -103, "900 K": -94}, "undoped_seebeck_coefficient_with_scattering_by_density_of_states_microvolt_per_K": {"300 K": 104, "600 K": -132, "900 K": -185}, "undoped_seebeck_coefficient_by_axis_microvolt_per_K": {"best conducting": {"300 K": -320, "600 K": -197, "900 K": -144}, "second": {"300 K": -378, "600 K": -241, "900 K": -204}, "third": {"300 K": 839, "600 K": 535, "900 K": 429}}, "undoped_conductivity_over_relaxation_time_1e18_per_ohm_m_s": {"300 K": 0.00097, "600 K": 0.12, "900 K": 0.78}, "undoped_conductivity_over_relaxation_time_by_axis_1e18_per_ohm_m_s": {"best conducting": {"300 K": 0.0012, "600 K": 0.16, "900 K": 1.0}, "second": {"300 K": 0.0012, "600 K": 0.15, "900 K": 0.98}, "third": {"300 K": 0.00052, "600 K": 0.057, "900 K": 0.31}}, "undoped_carriers_of_each_sign_per_cm3": {"300 K": 8300000000000000.0, "600 K": 1.2e+18, "900 K": 8.2e+18}, "fermi_level_above_the_conduction_band_bottom_eV": {"300 K": [-0.09, -0.03, 0.07, null], "600 K": [-0.19, -0.1, 0.05, null], "900 K": [-0.19, -0.15, 0.03, null]}, "conductivity_mass_in_electron_masses": {"300 K": [0.43, 0.43, 0.44, null], "600 K": [0.44, 0.44, 0.46, null], "900 K": [0.46, 0.46, 0.47, null]}, "seebeck_mass_in_electron_masses": {"300 K": [0.91, 0.89, 0.72, null], "600 K": [0.73, 0.72, 0.65, null], "900 K": [0.64, 0.64, 0.59, null]}, "highest_power_factor_over_relaxation_time_1e10_W_per_m_K2_s": {"300 K": 7.2, "600 K": 14, "900 K": 20}, "doping_at_that_power_factor_per_cm3": {"300 K": 4e+19, "600 K": 8e+19, "900 K": 1e+20}, "seebeck_coefficient_at_that_power_factor_microvolt_per_K": {"300 K": -166, "600 K": -170, "900 K": -165}, "gap_of_these_bands_eV": 0.4}, "structure": {"cell": {"a": 16.613, "b": 3.817, "c": 7.738, "beta": 104.06}, "sites": [["Sc", "4i", 0.1722, 0, 0.601], ["Sc", "4i", 0.4968, 0, 0.2436], ["Se", "2a", 0, 0, 0], ["Se", "4i", 0.3368, 0, 0.6539], ["Se", "4i", 0.3376, 0, 0.171], ["S", "2c", 0, 0, 0.5]], "relaxed_in": "r²SCAN", "starting_structure": "a calculated one from the Alexandria database"}, "ground_state": {"method": "r²SCAN", "program": "dft", "energy_above_hull_meV_per_atom": 91, "magnetic_order": "none"}, "notes_on_the_results": {"notes": ["The bands are r²SCAN's, corrected by a fit to HSE06's own levels at 63 k-points. Near the edges the fit misses a point that is left out of it by about 15 meV, on average.", "The bands have a gap of 0.40 eV, against an overlap of 0.07 eV in r²SCAN with spin–orbit coupling. HSE06 was made self-consistent on a thin k-mesh, which can widen a narrow gap by about 0.05 eV.", "Within 0.3 eV of their bottom, the conduction bands have minima at the zone-boundary point k = (1, 0, 0) (one valley). Here k is in the reciprocal axes of the conventional cell. Valleys with a barrier of under 15 meV between them count as one.", "If the real crystal has a gap, even HSE06 may leave it too narrow or closed, since the structure was relaxed without one, which can move the bonds that set it.", "The undoped crystal's own electrons and holes change the coefficient by 10 μV/K or more up to 10¹⁹ per cm³ at 600 K and up to 10¹⁹ at 900 K, and the second set's often at heavier doping and lower temperature too. Those values hang on the gap, and on giving electrons and holes the same relaxation time.", "The undoped values hang on the gap, and the coefficient above all on the assumption that electrons and holes have the same relaxation time. At 300 K the two sets disagree even in its sign, so the bands alone don't settle it. At 300 K they hold only for a perfect crystal, since a real one's defects can outnumber so few carriers.", "A null Seebeck coefficient at one doping is where the Fermi level would lie over 0.5 eV beyond the gap, which wasn't calculated.", "The values without an axis are for grains of all orientations side by side. In so low a symmetry the axes are the conductivity's principal ones, which are found anew at each doping and temperature. It can conduct under 5% as well along the third as it does at best, so the coefficient there is of little use, and a few carriers of the other sign can set it.", "The remaining notes are on the crystal's structure and ground state.", "The ground state's bands, in r²SCAN, touch or overlap only slightly, and that functional can close a real gap."]}, "run_times": {"this_property": ["r²SCAN+SOC single point with band energies, 6 runs (10 atoms, 240 k-points): from 33 s (bands at 50 k-points) to 57 s (bands at 108 k-points) on 16 vCPUs, summing to 4.0 min.", "Gaussian-process model of a hybrid's correction to the bands, 5 runs: 1 to 2 s each on 4 vCPUs (Intel Xeon), summing to 8 s.", "HSE06+SOC single point with band energies, 5 runs (10 atoms, 25 k-points, light settings): from 95 s to 1.9 min (both of those: bands at 12 k-points) on 16 vCPUs (AMD EPYC), summing to 8.4 min.", "BoltzTraP2, band interpolation and Boltzmann transport (10 atoms, 6 bands, 347 irreducible k-points): 5 s on 4 vCPUs (Intel Xeon).", "BoltzTraP2, band interpolation and search for valleys (10 atoms, 6 bands, 347 irreducible k-points): 3 s on 4 vCPUs (Intel Xeon).", "Together these used 3.3 vCPU-hours."]}}